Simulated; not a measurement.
{"formula": "PbEuF7", "space_group": "P2_1", "property": "band gap", "method": {"name": "HSE06, without phonons or spin–orbit coupling", "program": "dft", "known_error": "We have no test on trivalent europium, whose empty 4f level may set the gap, and in our tests on three chalcogenides of divalent europium, whose gaps start from 4f levels, HSE06 was 1 to 1.5 eV narrower than the measured gap."}, "notes": ["The least direct gap is taken within one spin.", "Spin–orbit coupling, which is left out, splits a partly filled f shell, and may change this gap markedly.", "Coordinates of k are in the reciprocal axes of the conventional cell.", "The remaining notes are on the crystal's structure and ground state.", "r²SCAN puts Eu's filled 4f levels too high, which narrows the gap of a compound of divalent Eu or closes it, and its volume can be 5% too small. It also binds trivalent Eu too weakly, by about 0.6 eV for each Eu atom beyond its usual error, in our test against measurement.", "r²SCAN can choose the wrong magnetic order, or give one to a crystal that really has none."], "caution": "The crystal's structure or ground state is in some doubt; see the notes after the results.", "values": {"band_gap_eV": 5.02, "gap_type": "indirect, but nearly direct", "valence_top_at": "zone-boundary point k = (0.5, 0, 0)", "conduction_bottom_at": "Γ", "least_direct_gap_eV": 5.04, "least_direct_gap_at": "Γ", "band_gap_with_spin_orbit_eV": null}, "structure": {"cell": {"a": 6.15, "b": 5.801, "c": 8.375, "beta": 102.25}, "sites": [["Pb", "2a", 0.1892, 0, 0.2717], ["Eu", "2a", 0.344, 0.9918, 0.8113], ["F", "2a", 0.0297, 0.2239, 0.7353], ["F", "2a", 0.0888, 0.7032, 0.7337], ["F", "2a", 0.1241, 0.9857, 0.0197], ["F", "2a", 0.2426, 0.9883, 0.5226], ["F", "2a", 0.3705, 0.3058, 0.2876], ["F", "2a", 0.4693, 0.7954, 0.2893], ["F", "2a", 0.4797, 0.6965, 0.9768]], "relaxed_in": "r²SCAN", "starting_structure": "a guess, made by putting other elements into another crystal's structure, and relaxing or resizing it with learned potentials"}, "ground_state": {"method": "r²SCAN", "program": "dft", "energy_above_hull_meV_per_atom": 6, "band_gap_eV": 0.87, "band_gap_with_spin_orbit_eV": 0.75, "magnetic_order": "ferromagnetic", "kind_of_order_is_decided_in_this_method": false}, "notes_on_the_results": {"notes": ["Both edges belong to the majority spin.", "HSE06 with spin–orbit coupling isn't set up here for magnets. The change that the coupling makes in r²SCAN would leave a gap of 4.90 eV, but what it does to this partly filled shell there needn't hold in HSE06.", "The remaining notes are on the crystal's structure and ground state.", "The crystal lies 6 meV per atom above another structure of this formula, one built by analogy with a form of EuSnF₇, in space group P2_1/c.", "Its Eu has a moment of about 6 μB, which marks it as trivalent, or nearly so. The real trivalent ion has no moment in its ground state, since its orbital moment, which is left out here, cancels its spin. r²SCAN also puts its one empty majority-spin 4f level at or just above the Fermi level, which closes any real gap or makes it far too narrow.", "The magnetic order is undecided, since the lowest states are too close to rank with confidence."]}, "run_times": {"this_property": ["HSE06 single point with band energies (18 atoms, 24 k-points, bands at 4 k-points, spin-polarised): 69 s on 16 vCPUs (Intel Xeon)."]}}